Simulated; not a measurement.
{"formula": "CuRu3O12", "space_group": "R3c", "property": "magnetic ordering temperature, exchange couplings and magnons", "method": {"name": "r²SCAN linear response, with a classical Monte Carlo", "program": "The DFT code and UppASD 6.0.2", "known_error": "Our tests had too few crystals with such spins to give its error."}, "notes": ["These values belong to the calculated collinear order, which may well not be the real one, and another order would have others.", "The spins are turned slightly, with all the electrons free to relax, and the energy is mapped on E = −Σ J e·e over pairs of unit vectors, so a positive J favours parallel spins.", "In a ferrimagnet the Curie–Weiss temperature describes only the susceptibility far above the transition, and says little about the transition itself.", "The response leaves out the U with which the crystal was relaxed.", "The Curie–Weiss temperature is much rougher than an ordering temperature, and can have the wrong sign where couplings compete.", "A coupling's neighbours are the number of such pairs that an atom of its first site has, on average.", "The remaining notes are on the crystal's structure and ground state.", "r²SCAN+U can choose the wrong magnetic order, or give one to a crystal that really has none."], "caution": "Some of these results are doubtful; see the notes after them.", "structure": {"cell": {"a": 8.625, "c": 27.723}, "sites": [["Cu", "6a", 0, 0, 0], ["Ru", "18b", 0.0219, 0.4065, 0.2537], ["O", "18b", 0.1175, 0.2321, 0.5387], ["O", "18b", 0.1367, 0.3712, 0.8987], ["O", "18b", 0.195, 0.4273, 0.2873], ["O", "18b", 0.2347, 0.4441, 0.6222]], "relaxed_in": "r²SCAN+U (U = 3 eV on Cu)", "starting_structure": "a calculated one from the Alexandria database"}, "values": {"curie_temperature_K": 53, "mean_field_temperature_K": 95, "curie_weiss_temperature_K": 20, "model_keeps_the_order": true, "magnon_bandwidth_meV": 314, "spin_wave_stiffness_meV_Å2": 382, "exchange_stiffness_pJ_per_m": 0.51, "mean_spins_with_what_they_induce_μB": {"Cu": 0.16, "Ru": 0.34}, "chief_couplings": [{"pair": "Cu–Ru", "distance_Å": 3.47, "neighbours": 3, "spins": "opposed", "J_meV": -6.85}, {"pair": "Cu–Ru", "distance_Å": 3.57, "neighbours": 3, "spins": "opposed", "J_meV": -3.23}, {"pair": "Ru–Ru", "distance_Å": 4.32, "neighbours": 2, "spins": "parallel", "J_meV": 4.77}, {"pair": "Ru–Ru", "distance_Å": 5.28, "neighbours": 2, "spins": "parallel", "J_meV": 0.28}, {"pair": "Ru–Ru", "distance_Å": 5.38, "neighbours": 2, "spins": "parallel", "J_meV": 0.63}, {"pair": "Ru–Ru", "distance_Å": 7.03, "neighbours": 2, "spins": "parallel", "J_meV": 0.42}, {"pair": "Cu–Cu", "distance_Å": 6.79, "neighbours": 6, "spins": "parallel", "J_meV": -0.36}]}, "ground_state": {"method": "r²SCAN+U", "program": "dft", "energy_above_hull_meV_per_atom": 63, "magnetic_order": "ferromagnetic", "kind_of_order_is_decided_in_this_method": false}, "notes_on_the_results": {"notes": ["No d or f shell in it has a moment of over 0.25 μB, so the model takes the atoms with the largest moments for its spins. Such moments needn't act as rigid spins, so its temperatures may be far off.", "In this calculation it has a gap of only 0.07 eV. That is judged on a k-mesh, between whose points so narrow a gap may close. The spins of Cu are given the atoms' own moments, by Hirshfeld's partitioning, since the DFT code's figure for the moment that turns with each is much smaller, or of the other sign. The magnons depend on that choice, and are rough.", "All of one atom's couplings add up to: Cu +26.7, Ru +23.9 meV. In such a sum each counts as positive where it favours this order. The model fades them out between 7 and 14 Å, and each sum is of the faded ones, though the chief couplings are given whole. In the model, parallel spins lie 14 meV per spin above this order, with the structure held.", "In the model this order is stable against every small turn, so no spiral, canting or other order lies lower.", "The magnons are from linear spin-wave theory without anisotropy. Their stiffness is the geometric mean of three principal values that run from 330 to 500 meV Å². The stiffness is for the crystal's own net moment, which is 1.14 times the sum of the model's spins. The highest magnons lie above this calculation's gap of about 0.07 eV, though the theory assumes that they lie far below the electrons' own excitations. So their bandwidth may be far too high.", "The response is on a k-mesh of 196 points, with a smearing of 0.1 eV. The DFT code warned that this smearing is too wide for a gap on that mesh, so the couplings may be far from those at 0 K.", "With the same couplings, quantum spins that all had one S would have mean-field and Curie–Weiss temperatures (S + 1)/S times as large as these classical ones. But the model's moments differ in size, and if the real spins do too, no such factor holds.", "The remaining notes are on the crystal's structure and ground state.", "The magnetic order is undecided, since a rougher run with opposed spins, which are slight within the atomic spheres, ended near or below parallel spins and wasn't followed up.", "Where a spin is spread over several atoms, as here, the gap in r²SCAN+U was mostly from a tenth to nearly all of HSE06's in our tests."]}, "run_times": {"this_property": ["r²SCAN single point (32 atoms, 25 k-points, spin-polarised, light settings): 11 s on 16 vCPUs (AMD EPYC).", "r²SCAN single point with exchange couplings (32 atoms, 196 k-points, spin-polarised): 16 min on 16 vCPUs (Intel Xeon).", "UppASD, classical Heisenberg Monte Carlo temperature scan with the model's ground state and spin waves (8 spins and 644 couplings per cell, supercells of some thousands of spins): 2.4 min on 2 vCPUs (AMD EPYC).", "Together these used 4.3 vCPU-hours."]}}